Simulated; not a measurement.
{"formula": "PdPtZn6", "space_group": "P4/mmm", "property": "optical response and colour of a metal", "method": {"name": "r²SCAN", "program": "dft", "known_error": "In our tests on 21 metals, its reflectance near 633 nm missed the measured one by 4 percentage points in the median, but by 19 to 28 in copper, TiN and AuAl₂, and in an earlier test by 38 in VN."}, "notes": ["The spectrum is that of independent particles, without local fields or spin–orbit coupling. The free electrons' damping isn't calculated, but taken as 0.1 eV. The transitions between bands are smeared by 0.1 eV, and their lifetimes, which would smooth peaks and dips, are left out.", "A reflectance is a flat surface's at normal incidence, and the colour is that of its mirror reflection in daylight. They and ε are means over polarisations. The film is free-standing and has that mean ε, and the sunlight is AM1.5G. The sphere is far smaller than the wavelength, and a value for a range is a mean over photon energy.", "The lowest plasmon is taken as the first energy at which ε₁ rises through zero with an ε₂ under 2, or under 5 if that zero is sharp. The strongest peak of energy loss can lie far higher. Over 8 eV ε₁ often grazes zero, so the plasmon can be many eV wide, and another zero could have counted. Its energy hasn't been tested against measurement."], "structure": {"cell": {"a": 3.834, "c": 7.579}, "sites": [["Pd", "1a", 0, 0, 0], ["Pt", "1b", 0, 0, 0.5], ["Zn", "1c", 0.5, 0.5, 0], ["Zn", "1d", 0.5, 0.5, 0.5], ["Zn", "4i", 0, 0.5, 0.2501]], "relaxed_in": "r²SCAN", "starting_structure": "a calculated one from the Alexandria database"}, "values": {"unscreened_plasma_energy_of_free_electrons_eV": 8.15, "least_unscreened_plasma_energy_over_polarisations_eV": 8.06, "polarisation_of_plasmon_and_onset": "none, as they are those of the mean ε", "lowest_plasmon_eV": 14.28, "interband_onset_eV": null, "reflectance_percent": {"450 nm": 55, "550 nm": 59, "633 nm": 75, "650 nm": 76}, "permittivity_at_633_nm": {"ε1": -12, "ε2": 8.0}, "interband_ε2": {"0.5 eV": 62, "0.75 eV": 31, "1 eV": 14, "1.25 eV": 6.7, "1.5 eV": 4.6, "2 eV": 7.0, "3 eV": 8.9, "5 eV": 7.0}, "plasmonic_quality_−ε1/ε2_at_633_nm": 1.5, "colour_CIELAB": {"L*": 83, "a*": 7, "b*": 7, "C*": 10}, "sunlight_absorbed_by_an_opaque_piece_percent": 22, "daylight_through_a_10_nm_film_percent": 39, "width_of_hyperbolic_range_eV": 0.0, "absorption_of_a_small_sphere_in_water_um2_per_um3": {"400 to 700 nm": 24, "700 to 1350 nm": 1.6}, "mean_interband_ε2_from_800_to_2500_nm": 19}, "ground_state": {"method": "r²SCAN", "program": "dft", "energy_above_hull_meV_per_atom": 32, "magnetic_order": "none"}, "notes_on_the_results": {"notes": ["The free electrons' plasma energy is 8.15 eV (8.2 across c and 8.1 along c). The mean ε₁ first rises through zero at 4.10 eV, but with an ε₂ of 8.0 that is too damped to count as a plasmon. The lowest zero that is sharp, or has little loss, is the plasmon at 14.28 eV.", "Up to 8 eV, the mean ε₂ of the transitions between bands has local peaks of 9.9 at 2.6 eV and 8.9 at 4.4 eV. It is already over 1 at 0.3 eV, the lowest energy that is looked at, so no onset is given. A clear window, in which it stays under 1 just above the plasmon, is looked for only where the plasmon lies under 5 eV.", "At 633 nm, depending on the polarisation, it reflects 76% across c and 71% along c, a contrast of 5 points.", "Between 0.5 and 5 eV, a small sphere of it in water absorbs with its most prominent peak at 3.76 eV, where its cross-section for each volume is 55 μm² per μm³ and ε is −2.1 + 7.0i for the polarisation that absorbs most. By 5 eV that cross-section has risen further, to 72. The sphere's plasmon needs ε₁ near −3.5 and a small ε₂.", "From 4.02 eV to 4.20 eV, ε₁ is negative for one polarisation and positive for another. But to count as hyperbolic it has to be larger in size than ε₂ in both, and no such range is 0.05 eV wide. Within that stretch it comes nearest at 4.12 eV, where ε is 0.22 + 8.2i across c and −0.39 + 8.0i along c."]}, "run_times": {"this_property": ["r²SCAN single point with independent-particle optics (8 atoms, 512 k-points, 45 empty bands, k·p interpolation between the k-points): 11 min on 4 vCPUs (AMD EPYC)."]}}